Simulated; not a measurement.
{"step": "Ta(CH3O)5* → Ta(CH3O)4* + CH3O*", "covered_by": "Al*, 32 in the cell, or 17.2 a nm²", "face": "Al₃Ta(110)", "about": "Part of a network of reactions for the thermal atomic layer deposition of Al3Ta on itself. The slab was cut from the crystal at rev-vdW-DF2's lattice (a = 3.846, c = 8.550 Å), and is 8.1 Å thick, with its lowest 57% of atoms held and Al outermost. In rev-vdW-DF2 it had the lowest surface energy of 23 endings of 9 low-index faces that aren't polar, each in its smallest cell, at chemical potentials midway between those of the film's equilibria with its two neighbouring solids. In rev-vdW-DF2's tests of this slab with Cl, CO and an adatom, a finer k-mesh than the energies' moved an energy of adsorption by up to 0.01 eV (0.7%), a wider cell (where the site was the same) by 0.01 eV (0.6%), and more held layers by 0.04 eV (2.3%), where the percentages are of those energies' mean size.", "method": "Plane-wave PAW DFT in our DFT code. rev-vdW-DF2 made the structures and vibrations, from starts that learned potentials proposed, and r²SCAN+rVV10, optB88-vdW and RPBE are single points on those structures. optB88-vdW is close kin to rev-vdW-DF2, so their agreement shows little. RPBE has no dispersion, so it binds large fragments too weakly, to the slab and to each other. A star marks what is adsorbed. Energies are electronic, with no zero-point energy unless they say so. PET-MAD ran with D3 dispersion. The slab is Al88Ta24, with its lowest 64 atoms held, in a cell of 1.86 nm² by 30 Å, with a dipole correction. Its k-mesh is 2×2 shifted for structures and 3×3 shifted for energies, which are extrapolated from a Gaussian smearing of 0.2 eV. Each energy had a search for lower electronic states. rev-vdW-DF2's also tested for a magnet, and the other methods have spin only where it found one. In a bond or a structure the slab's atoms are marked (s) and the layer's (l), and z is from the slab's highest atom under the layer alone. Atoms count as bonded within 1.22 times the sum of their covalent radii plus 0.1 Å, and hollows of different stacking aren't told apart. Wavenumbers are with the slab held still, so by the reduced mass the stretch of a bond to one of its atoms is too low, by up to about half where that atom is much the lighter. The layer is held still too, so the stretch of a heavy atom's bond to one of its light atoms can be several times too low. The layer serves as the surface. Its atoms stay near their places in the lowest arrangement found in which all touch the slab, and none of the slab's moves by over about 1.8 Å. Each energy is taken against that layer alone. Whatever the equation names is added to the whole layer. Whether such a layer would form, or last at a process's temperature, isn't tested here. Each reactant and product is at its lowest found, in a cell of its own with the whole layer.", "the_layer_alone_in_rev-vdW-DF2": {"copies_by_their_bonds": {"Al to 1 Al": 16, "Al to 4 Al and 1 Ta": 8, "Al to 5 Al": 8}, "contacts_of_bonding_length_between_copies": {"Al–Al": 96}}, "search": "The learned potential PET-MAD began 18 scans and 40 guesses with the bonds half made, and refined the lowest. DFT tried 3 of its lowest paths, and a lower one may exist. Moves between sites are taken to be faster than the step.", "known_errors": ["Against 15 barriers of small molecules on Ru, Rh, Ir and NiAl, derived from measurements (three are those of functionals that match molecular beams, one of them RPBE), the mean absolute error was 0.41 eV (46% of the mean size) in rev-vdW-DF2, 0.50 (55%) in r²SCAN+rVV10, 0.35 (39%) in optB88-vdW and 0.16 (18%) in RPBE. On average rev-vdW-DF2 put the 7 from the gas 0.56 eV (77%) too low, the 5 splittings on the surface 0.29 eV (31%) too low and the 3 recombinations 0.28 eV (22%) too high. In rev-vdW-DF2, 29 differences between them of over 0.2 eV (0.87 on average) were 58% off, and 86% had the right sign. So rev-vdW-DF2 missed our pass mark (0.2 eV and 25%, with differences under 50% off and 85% right in sign). RPBE met it. Trends between faces are barely tested. No measured case had a halogen, a precursor or a large ligand, or was on Mo or a silicide.", "In all 26 whole reactions that were checked against tabulated enthalpies (of metal halides, carbonyls and RuO₄), all four methods put the way from the gaseous precursor to the film too far uphill, by a mean 1.6 to 1.9 eV a molecule (47% to 57% of the mean size). Their spread doesn't show this error, and how it's shared among the steps is unknown.", "That check is of clean faces. Among spectators only two values were checked, water's binding among O on Ru and CO's barrier to burning among O on Rh (with 0.44 of a layer, against the measured 0.5), and the mean absolute error was 0.18 eV (20% of the mean size) in rev-vdW-DF2, 0.33 (37%) in r²SCAN+rVV10, 0.18 (21%) in optB88-vdW and 0.27 (30%) in RPBE. These are too few for a pass.", "A lower arrangement may exist. A fragment that is no step's reactant has seldom had such a start.", "Of 161 random states and tops on covered faces, a search twice as long from another seed found one lower by over 0.1 eV for 29 (18%), by 1.12 eV at most, and only a higher one for 25. It found one for 1 of the 2 that had none.", "In 14 random cases with no spin in the narrower cells, VASP's r²SCAN+rVV10 gave the saddles' heights over their two ends within 0.008 eV of this program's on average (1.0% of their mean size), and 0.04 eV at worst."], "outcome": "The top is a saddle that was converged on DFT's forces, with a negative curvature along its mode. DFT relaxations from its two sides gave the structures before and after it. Those could stop at 0.05 eV/Å, so either may be a shelf and no true minimum.", "top_above_the_reactants_eV": {"covered": {"rev-vdW-DF2": 0.8, "r²SCAN+rVV10": 0.83, "optB88-vdW": 0.78, "RPBE": 1.13, "range": "0.35 eV, 40% of their mean size (0.05 eV without RPBE)"}}, "top_above_the_free_molecule_eV": {"covered": {"rev-vdW-DF2": -1.35, "r²SCAN+rVV10": -1.61, "optB88-vdW": -1.55, "RPBE": 0.99, "range": "2.60 eV, 189% of their mean size (0.26 eV without RPBE)", "signs": "differ, but only by RPBE's"}}, "rates": {"about": "By transition-state theory, at kT/h over the highest in free energy of the top and the two sides, with no tunnelling, diffusion or count of equivalent paths. Where two fragments meet, a constant is per site, and is to be multiplied by both coverages. The adsorbate's atoms vibrate harmonically on a rigid slab, with imaginary modes and those under 50 cm⁻¹ raised to that, which understates the entropy of what is loosely bound. They leave out the layer's own vibrations and the entropy of its arrangements. The products apart have no energy here, so no rise to them is counted.", "°C": [200, 300, 400], "forward": {"rev-vdW-DF2_zero_point_change_to_the_top_eV": 0.03, "rev-vdW-DF2_prefactor_over_the_top_at_300_°C_per_s": "1.2e+11", "log10_rate_constant_per_s": {"rev-vdW-DF2": [2.3, 3.8, 4.9], "r²SCAN+rVV10": [2.0, 3.6, 4.7], "optB88-vdW": [2.5, 4.0, 5.0], "RPBE": [-1.2, 0.9, 2.4], "range": [3.7, 3.1, 2.6], "range_without_RPBE": [0.5, 0.4, 0.3]}}, "from_the_gas": {"about": "Of an ideal gas that is trapped at every collision, and then either leaves or takes this step, on 15 sites a nm².", "collisions_per_site_and_s_at_10_Pa": [4400.0, 4000.0, 3700.0], "log10_chance_per_collision": {"rev-vdW-DF2": [0.0, 0.0, -0.6], "r²SCAN+rVV10": [0.0, 0.0, 0.0], "optB88-vdW": [0.0, 0.0, 0.0], "RPBE": [-21.5, -19.5, -18.0], "range": [21.5, 19.5, 18.0], "range_without_RPBE": [0.0, 0.0, 0.6]}}}, "in_rev-vdW-DF2": {"apart": {"Ta(CH3O)5*": "Ta to 5 Al; O to 1 Al (×4)"}, "along_the_path": {"before": {"eV_against_the_top_on_the_structures_mesh": -0.53, "parting_Ta1–O6_Å": 2.09, "bonded": "Ta to 5 Al; O to 1 Al (×4)"}, "top": {"eV_against_the_top_on_the_structures_mesh": 0.0, "parting_Ta1–O6_Å": 2.28, "bonded": "Ta to 5 Al; O to 2 Al; O to 1 Al (×3)"}, "after": {"eV_against_the_top_on_the_structures_mesh": -0.39, "parting_Ta1–O6_Å": 3.5, "bonded": "Ta to 5 Al; O to 3 Al; O to 1 Al (×3)"}}, "at_the_top": {"bonds_to_the_slab_Å": {"Ta1–Al(l)": [2.87, 2.92, 2.92, 3.06, 3.12], "O6–Al(l)": [1.86, 2.37], "O11–Al(l)": [1.93], "O16–Al(l)": [1.85], "O26–Al(l)": [1.88]}, "own_bonds_Å": {"Ta1–O6": 2.28, "C2–O6": 1.45, "Ta1–O11": 2.08, "C7–O11": 1.43, "Ta1–O16": 2.11, "C12–O16": 1.43, "Ta1–O21": 1.92, "C17–O21": 1.41, "Ta1–O26": 2.09, "C22–O26": 1.44}, "bader_charge_e": -2.0, "bader_charges_e": {"Ta1": 1.83, "C2": 0.43, "O6": -1.38, "C7": 0.48, "O11": -1.3, "C12": 0.47, "O16": -1.33, "C17": 0.52, "O21": -1.11, "C22": 0.47, "O26": -1.33}, "work_function_eV": {"the_layer_alone": 4.32, "with_it": 3.35}, "wavenumbers_cm-1": "26i 47 55 69 88 108 113 120 133 139 140 151 158 169 181 191 203 213 224 235 250 259 266 291 300 314 332 355 395 433 475 485 494 929 989 999 1029 1069 1120 1126 1127 1129 1131 1133 1135 1144 1145 1149 1395 1407 1409 1417 1417 1422 1423 1429 1433 1435 1438 1441 1445 1448 1457 2902 2911 2918 2921 2924 2962 2972 2978 2984 2991 2995 3001 3003 3021 3032", "structure_Å": "Ta1 0.00 0.00 4.48; C2 1.57 2.80 5.13; H3 0.74 3.46 5.44; H4 1.89 2.18 5.98; H5 2.41 3.40 4.77; O6 1.14 1.93 4.06; C7 2.75 -1.10 5.64; H8 3.80 -0.79 5.71; H9 2.29 -1.07 6.64; H10 2.70 -2.12 5.24; O11 2.05 -0.18 4.79; C12 -2.75 -0.95 5.85; H13 -2.95 -2.03 5.74; H14 -2.15 -0.79 6.76; H15 -3.70 -0.42 5.94; O16 -2.04 -0.46 4.70; C17 -1.32 1.77 6.75; H18 -0.96 2.80 6.83; H19 -2.27 1.78 6.18; H20 -1.51 1.38 7.76; O21 -0.36 0.97 6.10; C22 0.02 -2.79 6.04; H23 0.09 -2.10 6.89; H24 -0.94 -3.33 6.08; H25 0.85 -3.52 6.09; O26 0.11 -2.06 4.81; Al(l) 2.49 0.31 2.98; Al(l) -0.12 -2.78 3.08; Al(l) -2.49 -0.95 2.97; Al(l) -0.09 2.32 2.72; Al(l) -0.03 -0.29 1.62"}}, "notes": ["On the clean face's lowest proposed path DFT found no saddle, as it only falls towards the products, so there is no top to compare."], "doubts": ["Some of these results are doubtful; see the notes after them."], "notes_on_the_results": {"doubts": ["In rev-vdW-DF2 1 of 4 starts of Ta(CH3O)5* on the clean face didn't stay as they were. The lowest of those became Ta(CH3O)4* + CH3O*, 0.36 eV above the given state, which may be short-lived."]}, "run_times": ["a search for a fragment's layers with the learned potential PET-MAD (152 atoms): 2,375 s on 16 vCPUs (AMD EPYC).", "anneals by molecular dynamics, and relaxations with a learned potential, and not DFT (144 atoms): 146 s on one shared H100.", "relaxations with a learned potential, and not DFT (144 atoms): 1 s on one shared H100.", "rev-vdW-DF2 relaxation of a slab in our DFT code, 2 runs (144 atoms): 104 to 124 s each on 16 vCPUs (AMD EPYC).", "rev-vdW-DF2 single point on a slab in our DFT code, with a search for lower electronic states, 2 runs (144 atoms): 46 to 279 s each on 16 vCPUs (AMD EPYC).", "a search for a fragment's poses with the learned potential PET-MAD (170 atoms): 2,678 s on 16 vCPUs (AMD EPYC).", "a search for a step's saddles with the learned potential PET-MAD (170 atoms): 1,738 s on 16 vCPUs (AMD EPYC).", "rev-vdW-DF2 search for a saddle and its ends in our DFT code, with the learned potential PET-MAD choosing the steps (170 atoms): 2,556 s on 16 vCPUs (AMD EPYC).", "a run of our DFT code that needed more memory, 2 runs (144 to 170 atoms): 285 to 311 s each on 16 vCPUs (AMD EPYC).", "rev-vdW-DF2 single point on a slab in our DFT code, with a search for lower electronic states, 2 runs (144 to 170 atoms): 188 to 1,306 s each on 32 vCPUs (AMD EPYC, Intel Xeon).", "r²SCAN+rVV10 single point on a slab in our DFT code, with a search for lower electronic states, 2 runs (144 to 170 atoms): 249 to 305 s each on 16 vCPUs (AMD EPYC).", "optB88-vdW single point on a slab in our DFT code, with a search for lower electronic states, 2 runs (144 to 170 atoms): 84 to 238 s each on 16 vCPUs (AMD EPYC, Intel Xeon).", "RPBE single point on a slab in our DFT code, with a search for lower electronic states, 2 runs (144 to 170 atoms): 64 to 99 s each on 16 vCPUs (AMD EPYC).", "rev-vdW-DF2 force constants of an adsorbate by finite differences in our DFT code, 5 runs (170 atoms): 1,196 to 4,247 s each on 16 vCPUs (AMD EPYC, Intel Xeon)."]}